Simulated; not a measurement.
{"formula": "Ra2GdNpO6", "space_group": "Fm-3m", "property": "orbital make-up of the electronic states", "method": {"name": "r²SCAN+U (U = 1 eV on Np), with Löwdin's projections of the states", "program": "dft", "known_error": "We haven't tested it with a U on an f shell, and without a U another choice of orbitals often changes a share by 10 to 60% of itself, and typically moves a centre by 0.1 eV, or by 0.3 for an early metal's d and 0.7 for a metal's p."}, "notes": ["The DFT code projects the states on free atoms' orbitals, made orthogonal by Löwdin's method, and our own script averages over energy, so counts and shares are approximate.", "A shell's centre is the mean energy of the middle 80% of its filled states, over all its element's atoms, and its marks are the means around their 10% and 90% points. Its count includes its share of the bonds, so a formally empty shell has one too.", "What a shell has below the lowest energy that is counted, as in the 2s bands of N, O and F, is left out, so its count can be short.", "r²SCAN puts Gd's filled 4f states about 3 eV too high, and its empty ones too low.", "Energies are from the valence-band top, and states are counted down to −12 eV. A shell may have gaps between its marks, so its centre is a mean and needn't be a level. Weight in a distant band can pull a mark far out, and the centre too.", "The U lowers the filled states of the shell that it acts on and raises the empty ones, so these figures depend on its size.", "In reality the 5f states of Np are much changed by spin–orbit coupling and by correlation, which are left out, so their figures are only a rough guide.", "The shares of the highest filled and the lowest empty state are means over any states that are degenerate with them. Those within 0.3 eV can differ, since a flatter band nearby can outweigh that state.", "The rest of the states lies in shells that aren't named, such as most elements' outer s, or in no orbital, as between the atoms. Most metals' empty p shells aren't projected on, so their neighbours' counts and shares take in part of that weight.", "The empty d shell of Ra is projected on for the shares, and not for the counts.", "The d shells of Ra, Gd and Np are wide enough to take in part of the neighbours' states, so their weight in the filled states can be too high.", "These states are calculated without spin–orbit coupling, which would split Gd 4f.", "The remaining notes are on the crystal's structure and ground state.", "Nearly all the compounds of Ra from which the hull is built are copies of like elements' compounds, so a missing competing phase is likelier than usual.", "The ground state's moments on neptunium are the spins alone, without the orbital moments that spin–orbit coupling brings. The real moments on neptunium, and their order, may be quite different, or they may vanish.", "With spin–orbit coupling a gap in r²SCAN+U is usually too narrow, so it needn't be nearer the real one than the gap without.", "r²SCAN+U can choose the wrong magnetic order, or give one to a crystal that really has none."], "caution": "The crystal's structure or ground state is in some doubt; see the notes after the results.", "values": {"filled_shells": {"Gd 5d": {"electrons_per_atom": 1.3, "centre_eV": -3.77, "lower_mark_eV": -6.7, "upper_mark_eV": -2.5}, "Gd 4f": {"electrons_per_atom": 7.1, "centre_eV": -3.28, "lower_mark_eV": -3.8, "upper_mark_eV": -2.5}, "Np 6d": {"electrons_per_atom": 1.7, "centre_eV": -4.13, "lower_mark_eV": -7.1, "upper_mark_eV": -3.3}, "Np 5f": {"electrons_per_atom": 3.6, "centre_eV": -1.87, "lower_mark_eV": -3.6, "upper_mark_eV": -0.2}, "O 2p": {"electrons_per_atom": 4.9, "centre_eV": -3.09, "lower_mark_eV": -4.4, "upper_mark_eV": -1.9}}, "shares_within_0.3_eV_of_the_valence_band_top_percent": {"Np 5f": 75, "O 2p": 20, "Ra 6d": 2, "Gd 5d": 1, "the rest": 1}, "shares_within_0.3_eV_of_the_conduction_band_bottom_percent": {"Np 5f": 84, "O 2p": 9, "Gd 5d": 3, "Ra 6d": 1, "the rest": 2}, "shares_of_the_highest_filled_state_percent": {"Np 5f": 70, "O 2p": 29, "the rest": 1}, "shares_of_the_lowest_empty_state_percent": {"Np 5f": 83, "Gd 5d": 7, "O 2p": 6, "Ra 6d": 2, "the rest": 2}, "other_spins_edge_below_the_valence_band_top_eV": 1.64, "other_spins_edge_above_the_conduction_band_bottom_eV": 0.59, "top_and_bottom_have_opposite_spins": false}, "structure": {"cell": {"a": 8.851}, "sites": [["Ra", "8c", 0.25, 0.25, 0.25], ["Gd", "4a", 0, 0, 0], ["Np", "4b", 0.5, 0.5, 0.5], ["O", "24e", 0.2576, 0, 0]], "relaxed_in": "r²SCAN+U (U = 1 eV on Np)", "starting_structure": "a guess, made by putting other elements into another crystal's structure, with its cell estimated from like compounds, by learned potentials and a fit to DFT's volumes"}, "ground_state": {"method": "r²SCAN+U", "program": "dft", "energy_above_hull_meV_per_atom": 0, "magnetic_order": "ferromagnetic", "kind_of_order_is_decided_in_this_method": false}, "notes_on_the_results": {"notes": ["The remaining notes are on the crystal's structure and ground state.", "The magnetic order is undecided, since the lowest states are too close to rank with confidence.", "The gap depends on the order: in r²SCAN+U and on the same k-points, another state, with opposed spins and no net moment, has a gap that is 0.21 eV wider.", "An order of the f orbitals strains the crystal by up to 0.3% and shifts atoms by up to 0.01 Å, which is averaged out in the structure that is given.", "The electrons with a U may settle in several states, and this is the lowest that a search found in this cell."]}, "run_times": {"this_property": ["r²SCAN+U single point with density of states, 2 runs (10 atoms, 5×5×5 k-mesh, 11×11×11 k-mesh for the density of states, spin-polarised): 34 to 73 s each on 16 vCPUs (Intel Xeon).", "Of these, the runs added for the analysis of the shells (methods run: r²SCAN+U) used 9.1 vCPU-minutes.", "Of these, the runs added for the analysis of the band edges (methods run: r²SCAN+U) used 19 vCPU-minutes.", "A calculation may also rest on runs that weren't added for it."]}}